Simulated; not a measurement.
{"property": "how strain changes a hop's barrier", "host": "zinc-blende InP", "formula": "InP", "defect": "an interstitial vanadium", "symbol": "V_i", "method": "Plane-wave PAW DFT, in a supercell of 256 sites with one k-point away from Γ, Gaussian smearing of 0.01 eV and no symmetry, at 0 K and without vibrations, dispersion or spin–orbit coupling. The starts are the lowest form and the highest saddle of the lowest path for long-range travel that a search with elastic bands had found in r²SCAN, without strain and with an older build. r²SCAN relaxed the atoms to 0.005 eV/Å without strain, and to 0.01 at each strain of the series. The saddle, to twice those forces, came from a minimum-mode search that tested its curvature and order once but not its ends, and was mostly followed by relaxations across that mode and our own Newton steps along it. HSE06 and PBEsol each moved the atoms again, without strain. Each method has its own lattice and elastic constants, and its cutoff's middle is 450 eV in r²SCAN, 390 eV in HSE06 and 390 eV in PBEsol. Each relaxed cell was searched for lower electronic states, with an open shell's net spin held. A strained one starts from the unstrained structure and magnetic order, so another form may come lower under strain. Dipoles come from the stress less the perfect supercell's, averaged over the defect's own symmetry. Charged formation energies have Kumagai and Oba's correction, with r²SCAN's static permittivity and its slope in the strain. Their dipoles take the band edge's own slope, in place of the program's estimated offset. A barrier is a plain difference of energies.", "known_error": "This kind missed its check against measurements. The main methods missed five measured migration volumes, all small, by 93% of their mean size on average. Only one was in a host with a gap, germanium, where r²SCAN has the right sign but over twice the size. No saddle's anisotropy was checked. A migration volume can depend on the supercell's size, mostly in oxides and Ge. In r²SCAN a larger supercell changed 13 of 77 migration volumes by over 10% and 0.5 Å³, with a median of 19% among those. Ten of them were among the 32 in oxides, and two among the five in Ge.", "definitions": "Strain and stress are positive in tension. The conventional cell's a lies along x and its b in the plane of x and y, and tensors are listed as xx, yy, zz, yz, xz and xy. The elastic dipole is minus the formation energy's slope in the strain, with the atoms' chemical potentials fixed. The relaxation volume is that energy's slope in the pressure, where 1 Å³ is 6.24 meV/GPa. It's the crystal's change of volume at a fixed number of sites. An atom's listed neighbours are only its nearest, and may leave out bonds that are over about a tenth longer. A charged defect's values depend on where its electrons go, and have the Fermi level tied to the valence band's top unless they name the conduction band. Where a strain splits either edge, dipoles and slopes take its mean. The barrier is the saddle's energy over the lowest form's, which needn't lie beside it, and leaves out the defect's formation. The migration dipole is the saddle's less the mean over the lowest form's orientations, and a positive migration volume means that pressure raises the barrier. Under biaxial strain the crystal is a film on the named plane with a free face, and under uniaxial stress a bar along the named direction with free sides, both by linear elasticity. Slopes are for the printed orientation under each equivalent plane or direction. The series takes at each sign the one that lowers the energy most, as if the defect could turn, and does so for the form and the saddle separately, so it gives the easiest copy of this hop, which needn't be enough for long-range travel. The barrier's slopes hold only while a strain splits the lowest form's orientations by less than kT.", "notes": ["Another form lay within 0.15 eV of the lowest, and could fall below it under strain.", "This charge needn't be the stable one at a given Fermi level.", "At some strains the program doubted the state or energy of the saddle (changed_orbitals)."], "host_crystal": {"space_group": "F-43m", "a_b_c_Å": {"r²SCAN": [5.907, 5.907, 5.907], "HSE06": [5.902, 5.902, 5.902], "PBEsol": [5.878, 5.878, 5.878]}, "volume_per_atom_Å3": {"r²SCAN": 25.76, "HSE06": 25.7, "PBEsol": 25.39}, "bulk_modulus_GPa": {"r²SCAN": 68, "HSE06": 69, "PBEsol": 67}, "elastic_constants_in_r²SCAN_GPa": {"C11": 98, "C12": 53, "C44": 46}, "band_gap_eV": {"r²SCAN": 1.03, "HSE06": 1.36, "PBEsol": 0.57}, "gap_under_pressure_meV_per_GPa": {"r²SCAN": 85.5, "HSE06": 88.5, "PBEsol": 80.2}}, "lowest_form": {"charge": 2, "net_spin_μB": 3, "structure_in_r²SCAN": {"point_group_within_0.04_Å": "3m", "in_words": "One V lies between the sites, with 4 P at 2.44 to 2.53 Å and 6 In at 3.09 to 3.12 Å. The largest moments, in μB, are 2.40 on V.", "nearest_atoms_Å": ["V 0.00 0.00 0.00", "P -1.41 1.41 -1.41", "P -1.43 -1.48 1.48", "P 1.48 1.43 1.48", "P 1.48 -1.48 -1.43", "In 0.06 -0.06 -3.09", "In -3.09 -0.06 0.06", "In 0.06 3.09 0.06", "In 0.03 -0.03 3.12", "In 0.03 -3.12 0.03", "In 3.12 -0.03 0.03"]}, "Bader_charges_and_volumes_in_r²SCAN": "V +1.10 e and 12.9 Å³; the perfect host's In +0.98 e and 21.6 Å³; the perfect host's P -0.98 e and 30.0 Å³", "elastic_dipole_eV": {"r²SCAN": [7.1, 7.1, 7.1, -0.3, 0.3, -0.3], "HSE06": [7.4, 7.4, 7.4, -0.3, 0.3, -0.3], "PBEsol": [6.0, 6.0, 6.0, -0.4, 0.4, -0.4]}, "relaxation_volume_Å3": {"r²SCAN": 16.6, "HSE06": 17.2, "PBEsol": 14.5}, "relaxation_volume_with_the_Fermi_level_at_the_conduction_band_Å3": {"r²SCAN": 44.0, "HSE06": 45.6, "PBEsol": 40.2}}, "saddle": {"charge": 2, "net_spin_μB": 3, "structure_in_r²SCAN": {"point_group_within_0.04_Å": "m", "in_words": "One V lies between the sites, with 3 P at 2.43 to 2.46 Å and 3 In at 2.72 to 2.81 Å. The host's other largest moves are In by 0.37 Å, In by 0.37 Å and In by 0.34 Å. The largest moments, in μB, are 2.44 on V.", "nearest_atoms_Å": ["V 0.00 0.00 0.00", "P -2.26 0.63 -0.63", "P 0.56 0.68 2.29", "P 0.56 -2.30 -0.68", "In 2.37 -0.95 0.94", "In -0.94 -0.98 -2.46", "In -0.95 2.46 0.97"]}, "Bader_charges_and_volumes_in_r²SCAN": "V +1.08 e and 13.8 Å³", "elastic_dipole_eV": {"r²SCAN": [8.0, 8.8, 8.8, 0.8, 0.5, -0.5], "HSE06": [8.8, 8.8, 8.8, 0.2, 0.2, -0.2], "PBEsol": [7.4, 7.4, 7.4, -0.2, -0.2, 0.2]}, "relaxation_volume_Å3": {"r²SCAN": 20.1, "HSE06": 20.5, "PBEsol": 17.9}, "relaxation_volume_with_the_Fermi_level_at_the_conduction_band_Å3": {"r²SCAN": 47.5, "HSE06": 48.8, "PBEsol": 43.6}}, "hop": {"largest_moves_between_its_ends": "V by (1.5, 1.4, -1.4) Å", "barrier_eV": {"r²SCAN": 1.02, "HSE06": 0.96, "PBEsol": 0.8}, "migration_dipole_eV": {"r²SCAN": [0.9, 1.7, 1.7, 0.8, 0.5, -0.5], "HSE06": [1.4, 1.4, 1.4, 0.2, 0.2, -0.2], "PBEsol": [1.4, 1.4, 1.4, -0.2, -0.2, 0.2]}, "migration_volume_Å3": {"r²SCAN": 3.4, "HSE06": 3.2, "PBEsol": 3.4}, "slopes_of_the_barrier": {"meV_per_%_of_biaxial_strain": {"(0 0 1), (0 1 0)": {"r²SCAN": -8, "HSE06": -13, "PBEsol": -12}, "(1 0 0)": {"r²SCAN": -24, "HSE06": -13, "PBEsol": -12}}, "meV_per_%_of_strain_under_uniaxial_stress": {"[1 1 0], [1 0 -1]": {"r²SCAN": 1, "HSE06": -4, "PBEsol": -8}, "[1 -1 0], [1 0 1]": {"r²SCAN": -8, "HSE06": -9, "PBEsol": -4}, "[0 1 1]": {"r²SCAN": -20, "HSE06": -9, "PBEsol": -4}, "[0 1 -1]": {"r²SCAN": -4, "HSE06": -4, "PBEsol": -8}}}, "classical_rates_with_an_assumed_prefactor_of_1e13_per_s": {"at_400_°C": {"log10_of_hops_per_s": {"r²SCAN": 5.3, "HSE06": 5.8, "PBEsol": 7.0}, "factor_at_1_GPa_of_pressure": {"r²SCAN": 0.69, "HSE06": 0.71, "PBEsol": 0.69}, "range_of_the_methods_in_decades": 1.7}}}, "agreement_of_the_methods": "Each of the defect's volumes and slopes has 3 methods. Of the 11 that aren't close to zero, they differ on the sign of 1 (the uniaxial slope for the barrier on [1 1 0]), and their range is a median 41% of the largest size.", "series_in_r²SCAN": {"hydrostatic_pressure": {"volume_change_%": [-1.5, 0.0, 1.5], "pressure_GPa": [1.06, 0.0, -0.99], "lowest_form": {"mean_distance_from_V_to_its_4_nearest_P_Å": [2.501, 2.51, 2.519]}, "saddle": {"mean_distance_from_V_to_its_3_nearest_P_Å": [2.438, 2.448, 2.458]}, "barrier_eV": [1.046, 1.024, 1.002]}, "biaxial_strain_on_(0 0 1)_unless_another_is_named": {"strain_%": [-2.0, -1.0, 0.0, 1.0, 2.0], "stress_GPa": [-1.98, -0.96, 0.0, 0.9, 1.75], "volume_change_per_unit_strain": 0.91, "lowest_form": {"mean_distance_from_V_to_its_4_nearest_P_Å": [2.497, 2.504, 2.51, 2.515, 2.52]}, "saddle": {"plane": ["(0 0 1)", "(0 0 1)", null, "(1 0 0)", "(1 0 0)"], "mean_distance_from_V_to_its_3_nearest_P_Å": [2.441, 2.444, 2.448, 2.451, 2.454]}, "barrier_eV": [1.033, 1.031, 1.024, 0.996, 0.962]}, "uniaxial_stress_along_[1 1 0]_unless_another_is_named": {"strain_%": [-1.0, 0.0, 1.0], "stress_GPa": [-0.94, 0.0, 0.91], "volume_change_per_unit_strain": 0.45, "lowest_form": {"direction": ["[1 1 0]", null, "[1 -1 0]"], "mean_distance_from_V_to_its_4_nearest_P_Å": [2.507, 2.51, 2.512]}, "saddle": {"direction": ["[1 1 0]", null, "[0 1 1]"], "mean_distance_from_V_to_its_3_nearest_P_Å": [2.451, 2.448, 2.452]}, "barrier_eV": [1.023, 1.024, 1.007]}}, "run_times": ["r²SCAN relaxation and search for lower states of the perfect supercell, in the DFT code (256 atoms): 167 s on 32 vCPUs (AMD EPYC).", "r²SCAN relaxation and search for lower states, in the DFT code (257 atoms): 2,260 s on 32 vCPUs (AMD EPYC 9755).", "r²SCAN relaxations and searches for lower states under strain of the perfect supercell, in the DFT code, 6 runs (256 atoms): 262 to 556 s each on 32 vCPUs (AMD EPYC).", "r²SCAN relaxations and searches for lower states under strain, in the DFT code (257 atoms): 21,423 s on 32 vCPUs (Intel Xeon).", "r²SCAN saddle search and search for lower states, in the DFT code (257 atoms): 16,935 s on 32 vCPUs (Intel Xeon 6975P-C).", "r²SCAN saddle searches and searches for lower states under strain, in the DFT code (257 atoms): 28,194 s on 32 vCPUs (AMD EPYC).", "HSE06 relaxation and search for lower states of the perfect supercell, in the DFT code (256 atoms): 72 s on one H200.", "HSE06 relaxation and search for lower states, in the DFT code (257 atoms): 159 s on one H100.", "HSE06 saddle search and search for lower states, in the DFT code (257 atoms): 1,039 s on one H100.", "PBEsol relaxation and search for lower states of the perfect supercell, in the DFT code (256 atoms): 129 s on 32 vCPUs (AMD EPYC).", "PBEsol relaxation and search for lower states, in the DFT code (257 atoms): 851 s on 32 vCPUs (AMD EPYC 9755).", "PBEsol saddle search and search for lower states, in the DFT code (257 atoms): 3,389 s on 32 vCPUs (AMD EPYC 9755)."]}